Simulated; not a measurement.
{"formula": "Pb3SnSe4", "space_group": "P4/mmm", "property": "orbital make-up of the electronic states", "method": {"name": "r²SCAN+rVV10, with Löwdin's projections of the states", "program": "our DFT code", "known_error": "In our tests on 61 crystals, our DFT code and VASP agreed within 0.05 eV on a centre and 1 point on a share nine times in ten, but another choice of orbitals often changes a share by 10 to 60% of itself, and typically moves a centre by 0.1 eV, or by 0.3 for an early metal's d and 0.7 for a metal's p."}, "notes": ["Our DFT code projects the states on free atoms' orbitals, made orthogonal by Löwdin's method, and our own script averages over energy, so counts and shares are approximate.", "A shell's centre is the mean energy of the middle 80% of its filled states, over all its element's atoms, and its marks are the means around their 10% and 90% points. Its count includes its share of the bonds, so a formally empty shell has one too.", "Energies are from the Fermi level, and states are counted down to −17 eV. A shell may have gaps between its marks, so its centre is a mean and needn't be a level. Weight in a distant band can pull a mark far out, and the centre too.", "Densities of states are of both spins, and are converged to about 5%, except beside narrow peaks and in dips. Those at the Fermi level are averaged over about 0.1 eV, so beside a steep edge they take in its tail.", "The rest of the states lies in shells that aren't named, such as most elements' outer s, or in no orbital, as between the atoms.", "These states are calculated without spin–orbit coupling, which would split Pb 6p, Se 4p and Sn 5p."], "caution": "The crystal's structure or ground state is in some doubt; see the notes after the results.", "values": {"filled_shells": {"Pb 6s": {"electrons_per_atom": 1.9, "centre_eV": -8.09, "lower_mark_eV": -10.2, "upper_mark_eV": -2.2}, "Pb 6p": {"electrons_per_atom": 1.6, "centre_eV": null, "lower_mark_eV": null, "upper_mark_eV": -2.0}, "Sn 5s": {"electrons_per_atom": 1.9, "centre_eV": -6.31, "lower_mark_eV": -8.9, "upper_mark_eV": -1.2}, "Sn 5p": {"electrons_per_atom": 1.7, "centre_eV": null, "lower_mark_eV": null, "upper_mark_eV": -1.8}, "Se 4p": {"electrons_per_atom": 4.6, "centre_eV": -3.12, "lower_mark_eV": -6.3, "upper_mark_eV": -1.4}}, "states_at_the_fermi_level_per_eV_per_atom": 0.004, "mean_states_per_eV_per_atom_in_ranges_from_the_fermi_level": {"−1.5 to 0 eV": 0.27, "−0.3 to 0 eV": 0.005, "0 to 0.3 eV": 0.011, "0 to 1.5 eV": 0.27}, "shares_at_the_fermi_level_percent": {"Pb 6p": 39, "Se 4p": 19, "Sn 5p": 15, "Sn 5s": 8, "Pb 6s": 2, "the rest": 17}, "states_at_the_fermi_level_per_eV_per_atom_of_its_element": {"Pb 6s": 0.0, "Pb 6p": 0.004, "Sn 5s": 0.002, "Sn 5p": 0.004, "Se 4p": 0.001}}, "structure": {"cell": {"a": 4.317, "c": 12.208}, "sites": [["Pb", "1a", 0, 0, 0], ["Pb", "2h", 0.5, 0.5, 0.2512], ["Sn", "1b", 0, 0, 0.5], ["Se", "1c", 0.5, 0.5, 0], ["Se", "1d", 0.5, 0.5, 0.5], ["Se", "2g", 0, 0, 0.2538]], "relaxed_in": "r²SCAN+rVV10", "starting_structure": "a calculated one from the Alexandria database"}, "ground_state": {"method": "r²SCAN+rVV10", "program": "our DFT code", "energy_above_hull_meV_per_atom": 15, "magnetic_order": "none"}, "notes_on_the_results": {"notes": ["Part of Pb 6p lies far down, among the s bands, which pull its lower mark down to −13.2 eV, and can pull its centre too, which comes out at −4.63 eV, so neither is given as a value.", "Part of Sn 5p lies far down, among the s bands, which pull its lower mark down to −12.4 eV, and can pull its centre too, which comes out at −4.42 eV, so neither is given as a value.", "Within 1.5 eV of the Fermi level the density of states, per eV and atom and averaged over about 0.1 eV, is highest (0.77) at −1.40 eV. Unaveraged, it is under 0.002, as in a gap or a very light band, from about −0.13 to +0.13 eV.", "The remaining notes are on the crystal's structure and ground state.", "The ground state's bands, in r²SCAN+rVV10, touch or overlap only slightly, and that functional can close a real gap."]}, "run_times": {"this_property": ["Our DFT code, r²SCAN+rVV10 single point with density of states (8 atoms, 147 k-points, 1,350-point k-mesh for the density of states): 21 s on 16 vCPUs (Intel Xeon)."]}}